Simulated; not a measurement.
{"formula": "AgCuCdSiS4", "space_group": "I-4", "property": "quasiparticle band gap", "method": {"name": "G₀W₀ from r²SCAN with the DFT code's correction for the incomplete basis, without phonons or spin–orbit coupling, but for the values that name the coupling", "program": "The DFT code, with the basis correction from", "known_error": "In our tests on 40 compounds of Cu, G₀W₀ from r²SCAN with the basis correction and the self-energy's diagonal alone missed 26 measured band gaps by 0.3 eV on average (by 14% in the median) and by 0.8 at worst, and was too wide in 6 and too narrow in 20. It lay from 0.19 eV below to 0.78 eV above the 14 measured optical gaps, which excitons can lower, and differed from them by 7% in the median. Spin–orbit coupling was included in those tests."}, "notes": ["For the gap with spin–orbit coupling, each band edge is moved as the coupling moves it in r²SCAN.", "Excitons absorb light below this gap: by some tens of meV in a covalent semiconductor, by up to several tenths of an eV in an oxide, and by 1 to 4 eV where molecular ions or separate groups, such as NO₂⁻ or VO₄³⁻, hold them."], "structure": {"cell": {"a": 5.555, "c": 10.663}, "sites": [["Ag", "2a", 0, 0, 0], ["Cu", "2b", 0, 0, 0.5], ["Cd", "2c", 0, 0.5, 0.25], ["Si", "2d", 0, 0.5, 0.75], ["S", "8g", 0.1992, 0.2644, 0.6291]], "relaxed_in": "r²SCAN", "starting_structure": "a calculated one from the Open Quantum Materials Database"}, "values": {"band_gap_eV": 2.18, "gap_type": "direct", "valence_top_at": "Γ", "conduction_bottom_at": "Γ", "least_direct_gap_eV": 2.18, "numerical_error_eV": 0.25, "quasiparticle_weight_at_valence_top": 0.73, "quasiparticle_weight_at_conduction_bottom": 0.8, "gap_between_the_same_states_in_r²SCAN_eV": 1.27, "gap_between_the_same_states_with_bare_exchange_eV": 10.1, "band_gap_with_spin_orbit_eV": 2.16, "least_direct_gap_with_spin_orbit_eV": 2.16}, "ground_state": {"method": "r²SCAN", "program": "dft", "energy_above_hull_meV_per_atom": 11, "band_gap_eV": 1.27, "magnetic_order": "none"}, "notes_on_the_results": {"notes": ["On 75 k-points, with the screening and the empty bands cut off at 100 eV, G₀W₀'s gap is an unconverged 1.72 eV between the final edge states. Extrapolating the mesh, from 32 and 75 points, changes that by +0.01 eV. The DFT code's own correction for the incomplete basis, taken from two further runs on that finer mesh, one without it and one with it and with the program's own choice of bands and screening cutoff, changes it by +0.46 eV. The numerical error is about ±0.25 eV, mostly from the basis. The basis's share of that error isn't measured for this crystal, but is taken as 40% of the correction, and at least 0.25 eV.", "The compact d levels of Ag and Cu converge very slowly with the basis in GW, so where they form a band edge, the gap rests on the DFT code's correction for that basis, and may be off by a few tenths of an eV.", "As is usual, this G₀W₀ takes only the self-energy's diagonal, and linearises the quasiparticle equation. The weights Z are from the runs without the basis correction.", "The DFT code gives the quasiparticle levels and their correction for the basis, and our own scripts extrapolate them in k-points and interpolate them onto a denser mesh of k-points."]}, "run_times": {"this_property": ["G₀W₀@r²SCAN quasiparticle energies with their ground state (8 atoms, 32 k-points, 417 bands, 100 eV screening cutoff): 24 s on 4 vCPUs (AMD EPYC).", "G₀W₀@r²SCAN quasiparticle energies with their ground state (8 atoms, 75 k-points, 417 bands, 100 eV screening cutoff): 17 s on 16 vCPUs (AMD EPYC).", "r²SCAN single point with band energies (8 atoms, 4×4×4 k-mesh, bands at 17 k-points): 11 s on 4 vCPUs (AMD EPYC).", "G₀W₀@r²SCAN quasiparticle energies without the basis correction, with their ground state (8 atoms, 75 k-points, 417 bands, 100 eV screening cutoff): 53 s on 4 vCPUs (Intel Xeon).", "G₀W₀@r²SCAN quasiparticle energies with the basis correction, with their ground state (8 atoms, 75 k-points, 260 bands, 100 eV screening cutoff): 56 s on 4 vCPUs (Intel Xeon).", "r²SCAN+SOC single point with band energies (8 atoms, 4×4×4 k-mesh, with a search for the band edges over many further k-points): 11 s on 16 vCPUs (AMD EPYC).", "Together these used 17 vCPU-minutes."]}}